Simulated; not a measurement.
{"formula": "Mg5PtAu2", "space_group": "Pbam", "property": "relaxed structure and formation energy", "method": {"name": "r²SCAN", "program": "dft", "known_error": "On alloys and other crystals with few anions or none in our tests, it missed measured formation enthalpies by 0.05 eV per atom and volumes by 1.5% on average. Its competing phases and elements may have used any of our builds. Put on one zero, their energies agreed within 0.13 meV per atom in nine of ten, but about one magnetic run in fifty ended in another state."}, "notes": ["A learned potential took the relaxation's first steps, and DFT finished it. No distortion of lower symmetry was looked for, except any that an order of spins or orbitals brings, so the crystal may be unstable against one.", "The values with spin–orbit coupling rest on a further run, with no atom moved. All the others leave it out.", "The hull is built from a list of measured and predicted phases of these elements, in the same method. Most of those were relaxed by a learned potential and then loosely by DFT, which in a few left the potential's cell as it was.", "In our tests the cohesive energies of 22 transition metals missed by 0.4 eV per atom on average, and a compound carries its elements' errors in proportion.", "The states at the Fermi level are averaged over about 0.1 eV.", "A label such as Mg1 counts that element's sites, in the structure's order.", "The formation energy is relative to hcp Mg, fcc Pt and fcc Au.", "Our list of phases has no other structure of this formula, so none was compared."], "structure": {"cell": {"a": 5.753, "b": 11.109, "c": 4.481}, "sites": [["Mg", "2a", 0, 0, 0], ["Mg", "4g", 0.1248, 0.2692, 0], ["Mg", "4h", 0.1607, 0.6048, 0.5], ["Pt", "2c", 0, 0.5, 0], ["Au", "4h", 0.1335, 0.8589, 0.5]], "relaxed_in": "r²SCAN", "before_relaxation": {"source": "a calculated one from the Alexandria database", "space_group": "Pbam", "cell": {"a": 5.827, "b": 11.213, "c": 4.515}, "sites": [["Mg", "2a", 0, 0, 0], ["Mg", "4g", 0.1259, 0.2697, 0], ["Mg", "4h", 0.1584, 0.604, 0.5], ["Pt", "2c", 0, 0.5, 0], ["Au", "4h", 0.126, 0.857, 0.5]]}}, "values": {"formation_energy_eV_per_atom": -0.592, "energy_above_hull_meV_per_atom": 32, "cohesive_energy_eV_per_atom": 3.23, "band_gap_eV": 0.0, "states_at_fermi_level_per_eV_per_atom": 0.33, "unenhanced_sommerfeld_coefficient_mJ_per_K2_per_mol_of_atoms": 0.78, "density_g_per_cm3": 8.24, "volume_Å3_per_atom": 17.9, "magnetic_order": "none", "formation_energy_with_spin_orbit_eV_per_atom": -0.588, "band_gap_with_spin_orbit_eV": 0.0, "states_at_fermi_level_with_spin_orbit_per_eV_per_atom": 0.33, "dimensions_of_bonding": 3, "is_polar": false, "nearest_neighbours_Å": {"Mg–Pt": 2.66, "Mg–Au": 2.75}, "neighbours": {"Mg1": "4 Au at 2.84 Å, 2 Pt at 2.88 Å and 6 Mg (2 at 3.08 and 4 at 3.19 Å)", "Mg2": "1 Pt at 2.66 Å, 4 Au (2 at 2.82 and 2 at 3.04 Å) and 7 Mg at 2.91 to 3.14 Å", "Mg3": "2 Pt at 2.69 Å, 4 Au at 2.75 to 3.06 Å and 7 Mg at 2.97 to 3.19 Å", "Pt": "8 Mg (2 at 2.66, 4 at 2.69 and 2 at 2.88 Å) [cube]", "Au": "10 Mg at 2.75 to 3.06 Å"}, "shortest_distances_of_other_pairs_Å": {"Pt–Au": 3.45, "Au–Au": 3.49}, "lowest_mixture_of_other_formulas": [{"formula": "Mg5Au3", "space_group": "I4/mcm", "share_of_atoms": 0.667, "formation_energy_eV_per_atom": -0.542, "structure_is_from": "Alexandria"}, {"formula": "Mg3Pt2", "space_group": "C2/c", "share_of_atoms": 0.208, "formation_energy_eV_per_atom": -0.82, "structure_is_from": "our own calculations"}, {"formula": "Mg2Pt", "space_group": "I4/mcm", "share_of_atoms": 0.125, "formation_energy_eV_per_atom": -0.739, "structure_is_from": "the Materials Project"}], "energy_above_that_mixture_meV_per_atom": 32}, "notes_on_the_results": {"notes": ["No lower state came from starting with parallel spins."]}, "run_times": {"relaxation_and_ground_state": ["The learned potential PET-MAD, first guess at the structure, which DFT may not use (16 atoms): 13 s on 4 vCPUs (AMD EPYC).", "r²SCAN single point, 2 runs (16 atoms): 33 s (126 k-points, light settings) and 44 s (40 k-points, spin-polarised) on 4 vCPUs (Intel Xeon).", "r²SCAN single point, 3 runs (16 atoms): from 14 s (126 k-points, spin-polarised, light settings) to 39 s (336 k-points) on 16 vCPUs (Intel Xeon), summing to 74 s.", "r²SCAN relaxation, 2 runs (16 atoms): 15 s (336 k-points, 4 steps) and 21 s (140 k-points, 5 steps) on 16 vCPUs.", "r²SCAN single point with band energies (16 atoms, 168 k-points, bands at 177 k-points): 15 s on 16 vCPUs (AMD EPYC).", "r²SCAN single point with density of states (16 atoms, 64 k-points, 512-point k-mesh for the density of states): 10 s on 16 vCPUs (AMD EPYC).", "r²SCAN+SOC single point with density of states (16 atoms, 64 k-points, 512-point k-mesh for the density of states): 48 s on 16 vCPUs (Intel Xeon).", "Together these used 55 vCPU-minutes."]}}